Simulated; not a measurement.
{"formula": "LaY2Mg9", "space_group": "R-3m", "property": "relaxed structure and formation energy", "method": {"name": "r²SCAN", "program": "dft", "known_error": "On alloys and other crystals with few anions or none in our tests, it missed measured formation enthalpies by 0.05 eV per atom and volumes by 1.5% on average. Its competing phases and elements may have used any of our builds. Put on one zero, their energies agreed within 0.13 meV per atom in nine of ten, but about one magnetic run in fifty ended in another state."}, "notes": ["A learned potential took the relaxation's first steps, and DFT finished it. No distortion of lower symmetry was looked for, except any that an order of spins or orbitals brings, so the crystal may be unstable against one.", "The hull is built from a list of measured and predicted phases of these elements, in the same method. Most of those were relaxed by a learned potential and then loosely by DFT, which in a few left the potential's cell as it was.", "In our tests the cohesive energies of 22 transition metals missed by 0.4 eV per atom on average, and a compound carries its elements' errors in proportion.", "The states at the Fermi level are averaged over about 0.1 eV.", "A label such as Mg1 counts that element's sites, in the structure's order.", "The formation energy is relative to double hcp La, hcp Y (ferromagnetic in r²SCAN, unlike the real metal; the moments lower that metal by about 40 meV per Y atom) and hcp Mg.", "Our list of phases has no other structure of this formula, so none was compared."], "caution": "Some of these results are doubtful; see the notes after them.", "structure": {"cell": {"a": 6.07, "c": 29.497}, "sites": [["La", "3a", 0, 0, 0], ["Y", "6c", 0, 0, 0.1441], ["Mg", "3b", 0, 0, 0.5], ["Mg", "6c", 0, 0, 0.3341], ["Mg", "18h", 0.1642, 0.8358, 0.2487]], "relaxed_in": "r²SCAN", "before_relaxation": {"source": "a calculated one from the Alexandria database", "space_group": "R-3m", "cell": {"a": 6.08, "c": 29.437}, "sites": [["La", "3a", 0, 0, 0], ["Y", "6c", 0, 0, 0.1444], ["Mg", "3b", 0, 0, 0.5], ["Mg", "6c", 0, 0, 0.3342], ["Mg", "18h", 0.1639, 0.8361, 0.2484]]}}, "values": {"formation_energy_eV_per_atom": -0.099, "energy_above_hull_meV_per_atom": 17, "cohesive_energy_eV_per_atom": 2.4, "band_gap_eV": 0.0, "states_at_fermi_level_per_eV_per_atom": 0.8, "unenhanced_sommerfeld_coefficient_mJ_per_K2_per_mol_of_atoms": 1.88, "density_g_per_cm3": 2.83, "volume_Å3_per_atom": 26.15, "magnetic_order": "antiferromagnetic", "kind_of_order_is_decided_in_this_method": false, "net_moment_μB_per_formula_unit": 0.0, "dimensions_of_bonding": 3, "is_polar": false, "nearest_neighbours_Å": {"Mg–Mg": 2.99, "La–Mg": 3.5, "Y–Mg": 3.51}, "neighbours": {"La": "18 Mg (6 at 3.50 and 12 at 3.93 Å) and 2 Y at 4.25 Å", "Y": "12 Mg (6 at 3.51, 3 at 3.53 and 3 at 3.57 Å), 3 Y at 3.75 Å and 1 La at 4.25 Å", "Mg1": "6 Mg at 3.00 Å and 6 Y at 3.57 Å [icosahedron]", "Mg2": "9 Mg (3 at 3.05, 3 at 3.06 and 3 at 3.51 Å) and 3 La at 3.50 Å", "Mg3": "7 Mg at 2.99 to 3.08 Å, 3 Y (2 at 3.51 and 1 at 3.53 Å) and 2 La at 3.93 Å [icosahedron]"}, "lowest_mixture_of_other_formulas": [{"formula": "YMg3", "space_group": "Fm-3m", "share_of_atoms": 0.667, "formation_energy_eV_per_atom": -0.097, "structure_is_from": "the Materials Project"}, {"formula": "LaMg3", "space_group": "Fm-3m", "share_of_atoms": 0.333, "formation_energy_eV_per_atom": -0.152, "structure_is_from": "the Materials Project"}], "energy_above_that_mixture_meV_per_atom": 17}, "notes_on_the_results": {"notes": ["The relaxed crystal is itself among the listed phases, one from Alexandria.", "The magnetic order is undecided, since the lowest states are too close to rank with confidence. DFT often gives a metal weak moments that the real one lacks, so this one's may not be real."]}, "run_times": {"relaxation_and_ground_state": ["The learned potential PET-MAD, first guess at the structure, which DFT may not use (12 atoms): 10 s on 4 vCPUs (AMD EPYC).", "r²SCAN single point, 8 runs (12 atoms): from 7 s (108 k-points, light settings) to 38 s (128 k-points, spin-polarised, light settings) on 4 vCPUs, summing to 2.8 min.", "r²SCAN single point, 9 runs (spin-polarised): from 8 s (24 atoms, 64 k-points, light settings) to 25 s (24 atoms, 128 k-points) on 16 vCPUs (AMD EPYC), summing to 2.6 min.", "r²SCAN relaxation, 2 runs (12 atoms, 108 k-points, spin-polarised, 4 steps): 16 to 18 s each on 16 vCPUs (AMD EPYC).", "r²SCAN single point with band energies (24 atoms, 128 k-points, bands at 59 k-points, spin-polarised): 43 s on 16 vCPUs (AMD EPYC).", "Together these used 73 vCPU-minutes."]}}